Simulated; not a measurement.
{"formula": "NaYCl4", "space_group": "P2/c", "property": "band gap", "method": {"name": "HSE06, without phonons or spin–orbit coupling, but for the values that name the coupling", "program": "dft"}, "notes": ["HSE06's band edges were sought on its k-mesh, at points where the ground state's bands lie at or near their edges, and where its own levels pointed to a narrower gap. So a place that symmetry doesn't fix is usually taken from those bands, and is only rough.", "Coordinates of k are in the reciprocal axes of the conventional cell."], "caution": "The crystal's structure or ground state is in some doubt; see the notes after the results.", "values": {"band_gap_eV": 6.04, "gap_type": "indirect", "valence_top_at": "zone-boundary point k = (0, 0.5, 0)", "conduction_bottom_at": "near k = (0.05, 0, 0.44)", "least_direct_gap_eV": 6.13, "least_direct_gap_at": "near k = (0.07, 0.04, 0.39)", "band_gap_with_spin_orbit_eV": 6.04}, "structure": {"cell": {"a": 6.253, "b": 7.593, "c": 6.736, "beta": 91.2}, "sites": [["Na", "2e", 0, 0.145, 0.25], ["Y", "2f", 0.5, 0.6595, 0.25], ["Cl", "4g", 0.2457, 0.1182, 0.5871], ["Cl", "4g", 0.2678, 0.3959, 0.0716]], "relaxed_in": "r²SCAN+rVV10", "starting_structure": "a guess, made by putting other elements into another crystal's structure, and relaxing or resizing it with learned potentials"}, "ground_state": {"method": "r²SCAN+rVV10", "program": "dft", "energy_above_hull_meV_per_atom": 9, "band_gap_eV": 5.13, "magnetic_order": "none"}, "notes_on_the_results": {"notes": ["Spin–orbit coupling doesn't change the gap in r²SCAN on this structure, and so is taken not to change HSE06's.", "The remaining notes are on the crystal's structure and ground state.", "The crystal lies 9 meV per atom above another structure of this formula, one from the Materials Project in space group P-1."], "on_the_method": {"known_error": "In our tests on 19 halides to which it gave over 6 eV, HSE06 was 2 eV narrower than the measured gap on average."}}, "run_times": {"this_property": ["HSE06 single point with band energies (12 atoms, 3×3×3 k-mesh, bands at 9 k-points): 22 s on 16 vCPUs (Intel Xeon).", "r²SCAN single point, 2 runs (12 atoms): 13 s (36 k-points) and 19 s (120 k-points) on 4 vCPUs (Intel Xeon).", "r²SCAN single point with band energies (12 atoms, 36 k-points, bands at 74 k-points): 8 s on 16 vCPUs (Intel Xeon).", "r²SCAN single point with band energies, 2 runs (12 atoms, 36 k-points, bands at 25 k-points): 15 s each on 4 vCPUs (Intel Xeon).", "r²SCAN+SOC single point with band energies (12 atoms, 36 k-points, with a search for the band edges over many further k-points): 15 s on 16 vCPUs (Intel Xeon).", "Together these used 16 vCPU-minutes.", "Of these, the runs added for a study of the band edges with spin–orbit coupling (methods run: r²SCAN, r²SCAN+SOC) used 10 vCPU-minutes.", "A calculation may also rest on runs that weren't added for it."]}}